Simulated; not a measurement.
{"property": "XPS core-level shifts at a defect", "host": "wurtzite GaN", "formula": "GaN", "space_group": "P6_3mc", "defect": "O on a site of N next to an interstitial H", "symbol": "O_N–H_i(0)", "charge": 0, "series": ["Core-level shifts of O in wurtzite GaN", "Core-level shifts of the host's atoms around a guest on a site of N next to an interstitial H in wurtzite GaN"], "method": "Every value is calculated by DFT, and not measured, in the plane-wave PAW program VASP 6.6.1. The cell has 156 sites, on a lattice from r²SCAN in our DFT code, with one mean-value k-point, a cutoff of 410 eV, a finer grid for the density than usual and the PAW files Ga_d_GW, H, N and O. The start is the lowest state of this charge in an earlier search of many sites, shapes and spins, in r²SCAN and HSE06. Its relaxation is in the meta-GGA r²SCAN, as a closed shell. That state's bonds, charges and core levels are used to choose at most three atoms, within 5.5 Å of the defect. On that structure, r²SCAN, the screened hybrid HSE06 and the GGA PBEsol give each one's binding energy as the difference of two total energies (ΔSCF), without and with a whole core hole. Its electron leaves the cell, the valence electrons relax, and the atoms and the other core electrons are held. The hole has no spin, and there is no spin–orbit coupling. Such an energy holds a constant of the PAW file, so only its shift is given, from a reference in the same supercell. Our own code aligns each cell with the perfect one by its far atoms' core levels, and takes out the potential of a charged defect's images, as Kumagai and Oba's point charges (Phys. Rev. B 89, 195205) in the crystal's calculated static permittivity. Bader charges are from critic2, with the smooth valence density summed in the whole density's basins, so they can differ from all-electron ones. The warm-ups start from neutral atoms' density, which in a charged cell draws a harmless warning from VASP's mixer (BRMIX).", "definitions": "A positive shift is to a higher binding energy. It's that between two peaks of one sample, with one Fermi level, in the limit of few defects. A defect that moves the Fermi level also moves all the peaks together, which isn't counted. A charged defect's own potential is counted, with no screening by free carriers or by a nearby defect of the other sign. The initial-state part is from the Kohn–Sham core level in the ground state, and the screening part is the rest, which is negative where the electrons screen the hole better than at the reference. The final state is the one that an SCF with a closed shell reached, and there are no satellites, widths or intensities. Few atoms lie beside a dilute defect, so a shift doesn't show that its peak could be seen. A small v is a vacancy.", "lab_check": "This method missed its lab check, whose mark was a mean miss of 25%. On 36 shifts of a host's atom with one or two known bonds changed, r²SCAN's mean miss was 0.63 eV, or 56% of the measured shifts' mean size (59% in HSE06 and 52% in PBEsol). Of the 34 that were measured at 0.3 eV or more, it gave 33 the right sign and 1 almost no shift, but it gave the smaller shift of Si–H in silicon the wrong sign. All are lines of O, C, Si, Ge or As, so no metal's line was checked, and none was measured at a lone defect in a bulk crystal. They are of the same bond at a surface, at an interface or in a film, where its strain, screening and charge differ. Our shift was too large in 13 of the 14 where our defect was charged (mostly O–H), and too small in 15 of the 22 where it was neutral. On 6 shifts between two forms of a guest, mostly in heavily doped or implanted samples, r²SCAN's mean miss was 2.55 eV (89%), with every sign right. Most of that miss is from two shifts in SiO₂ between forms of opposite charge, which it made about 2.5 times too large.", "known_error": "In our tests in r²SCAN, a cell about twice as large moved 35 shifts at 16 charged defects by a mean 0.02 eV (1.5% of their mean size) and at most 0.08, and 12 shifts at 6 neutral ones by a mean 0.04 eV (6%) and at most 0.15, at a deep defect in silicon. A cutoff of 600 eV with harder PAW files for the light elements moved 20 shifts by a mean 0.01 eV (0.7%). Like atoms' core levels in the perfect cells differ by up to 0.04 eV, and mostly by under 0.01, so a shift of under 0.1 eV means little. Searching 61 defects again, with three times the random moves, found a lower state at 7 of their 183 stable charges (4%).", "notes": ["H has no core level."], "lines": [{"line": "O 1s", "atom": "O1", "which": "the defect's own O", "neighbours_in_r²SCAN": "4 Ga at 1.92 to 2.13 Å", "Bader_charge_in_r²SCAN_e": -1.33, "against": "the line of O_N(+1) in the same crystal", "shift_eV": {"r²SCAN": -1.09, "HSE06": -1.11, "PBEsol": -1.06}, "agreement_between_methods": "The three methods agree on the sign. They span 0.05 eV, or 5% of their mean size.", "parts_in_r²SCAN_eV": {"initial_state": -1.14, "screening": 0.05}, "alignment_and_images_included_in_r²SCAN_eV": -0.32, "reference_sites_in_r²SCAN": [{"neighbours": "4 Ga at 2.03 to 2.04 Å", "Bader_charge_e": -1.32}]}, {"line": "Ga 2p", "atom": "Ga5", "which": "the Ga whose bonds the defect changes most, or one of several such, which is on or near a site of its own, 1.9 Å from the nearest part of the defect", "neighbours_in_r²SCAN": "1 O at 1.92 Å and 3 N at 1.92 to 1.94 Å", "Bader_charge_in_r²SCAN_e": 1.66, "against": "the line of Ga in the perfect crystal", "shift_eV": {"r²SCAN": 0.33, "HSE06": 0.34, "PBEsol": 0.3}, "agreement_between_methods": "The three methods agree on the sign. They span 0.04 eV, or 12% of their mean size.", "parts_in_r²SCAN_eV": {"initial_state": 0.25, "screening": 0.08}, "alignment_and_images_included_in_r²SCAN_eV": 0.01, "reference_sites_in_r²SCAN": [{"neighbours": "4 N at 1.95 Å", "Bader_charge_e": 1.61}]}, {"line": "N 1s", "atom": "N11", "which": "of the N at and around the defect, the one with the largest initial-state shift, which is on or near a site of its own, 2.4 Å from the nearest part of the defect", "neighbours_in_r²SCAN": "4 Ga at 1.92 to 1.96 Å", "Bader_charge_in_r²SCAN_e": -1.61, "against": "the line of N in the perfect crystal", "shift_eV": {"r²SCAN": -0.28, "HSE06": -0.28, "PBEsol": -0.26}, "agreement_between_methods": "The three methods agree on the sign. They span 0.02 eV, or 7% of their mean size.", "parts_in_r²SCAN_eV": {"initial_state": -0.26, "screening": -0.02}, "alignment_and_images_included_in_r²SCAN_eV": 0.01, "reference_sites_in_r²SCAN": [{"neighbours": "4 Ga at 1.95 Å", "Bader_charge_e": -1.61}]}], "structure_in_r²SCAN": {"shape": "One O lies on a 4-fold site of N, with 4 Ga at 1.92 to 2.13 Å and 1 H at 2.23 Å. One H lies between the sites, with 2 Ga at 1.71 Å. Those two atoms are 2.23 Å apart.", "largest_force_eV_per_Å": 0.02, "triplet_above_the_closed_shell_at_this_structure_and_k_point_eV": 2.86, "nearest_and_most_shifted_atoms": {"columns": "atom, x, y and z (Å from the defect's middle), Bader charge (e), and initial-state shift (eV; Ga 2p, N 1s and O 1s) from its own site in the perfect crystal, or for one of the defect's own atoms from its reference", "rows": ["O1 -0.779 0.450 -0.660 -1.33 -1.14", "H2 0.779 -0.450 0.660 -0.52 –", "Ga3 -0.498 -1.479 0.193 +1.63 +0.12", "Ga4 1.032 1.171 0.193 +1.63 +0.12", "Ga5 -2.298 1.325 0.123 +1.66 +0.25", "Ga6 -0.640 0.369 -2.582 +1.67 +0.25", "Ga7 2.539 -1.469 0.126 +1.64 -0.14", "N8 -0.657 -1.514 2.151 -1.60 -0.15", "N9 0.983 1.328 2.152 -1.60 -0.15", "N10 2.651 0.365 -0.559 -1.61 -0.25", "N11 1.008 -2.480 -0.560 -1.61 -0.26", "N12 2.574 -1.489 2.093 -1.60 -0.05", "Ga13 -0.596 0.346 2.734 +1.62 +0.03", "Ga14 2.570 0.355 2.732 +1.61 -0.01", "Ga15 0.976 -2.405 2.733 +1.61 -0.01", "N16 -2.232 1.288 -3.128 -1.62 +0.07", "N17 -2.190 1.264 2.058 -1.61 +0.17"]}, "references": {"O_N(+1)": "One O lies on a 4-fold site of N, with 4 Ga at 2.03 to 2.04 Å."}, "primitive_cell_Å": ["3.1839 0.0000 0.0000", "-1.5920 2.7574 0.0000", "0.0000 0.0000 5.1846"], "supercell_matrix": [[3, -1, 1], [-2, -3, 2], [1, -2, -2]], "nearest_image_Å": 12.6}, "run_times": ["r²SCAN relaxation in VASP, with core levels and a triplet's single point, 2 runs (156 to 157 atoms): 872 to 1,274 s each on 16 vCPUs (AMD EPYC, Intel Xeon).", "r²SCAN relaxation of the perfect cell in VASP, with core levels (156 atoms): 701 s on 16 vCPUs (AMD EPYC).", "r²SCAN single point in VASP, and its Bader charges in critic2, 3 runs (156 to 157 atoms): 605 to 937 s each on 16 vCPUs (AMD EPYC, Intel Xeon).", "r²SCAN single points without a core hole and with each, in VASP, from a semilocal warm-up, 4 runs (156 to 157 atoms): 970 to 1,272 s each on 16 vCPUs (AMD EPYC).", "HSE06 single point without a core hole, in VASP, from a semilocal warm-up, 3 runs (156 to 157 atoms): 2,072 to 3,015 s each on 16 vCPUs (AMD EPYC).", "HSE06 single point with a core hole, in VASP, from a semilocal warm-up, 6 runs (156 to 157 atoms): 1,786 to 3,737 s each on 16 vCPUs (AMD EPYC, Intel Xeon).", "PBEsol single points without a core hole and with each, in VASP, from a semilocal warm-up, 4 runs (156 to 157 atoms): 486 to 1,351 s each on 16 vCPUs (AMD EPYC).", "PBEsol single point without a core hole, in VASP, from a semilocal warm-up (156 atoms): 181 s on 16 vCPUs (Intel Xeon)."]}